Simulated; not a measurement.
{"formula": "BaMnSi3O9", "space_group": "P-6c2", "property": "magnetic ground state among collinear orders", "method": {"name": "r²SCAN+U (U = 1.7 eV on Mn)", "program": "dft", "known_error": "On oxides and halides with a U in our tests, it told rightly whether a magnet has a net moment or is an antiferromagnet in 158 of 184, missed measured ordered moments by 0.3 μB on average, and gave an order to 10 of 11 that really have none. Its competing phases and elements may have used one too. Put on one zero, their energies agreed within 0.13 meV per atom in nine of ten, but about one magnetic run in fifty ended in another state."}, "notes": ["The moments are spins alone, and a site's is that within a sphere whose radius is about 0.4 of its atom's shortest bond.", "In our tests on oxides, the gap in r²SCAN with a U missed measured ones by 0.5 eV on average, and was about as often too wide as too narrow."], "caution": "Some of these results are doubtful; see the notes after them.", "values": {"magnetic_order": "antiferromagnetic", "kind_of_order_is_decided_in_this_method": true, "net_moment_μB_per_formula_unit": 0.0, "site_moments_μB": {"Mn": [2.58, -2.58]}, "list_of_orders": [{"order": "the ground state's order (spins opposed in all of the Mn–Mn pairs at 4.82 Å and 2/3 at 6.58 Å)", "energy_meV_per_magnetic_atom": -5.3}, {"order": "spins opposed in all of the Mn–Mn pairs at 4.82 Å and none at 6.58 Å", "energy_meV_per_magnetic_atom": -4.7}, {"order": "spins opposed in half of the Mn–Mn pairs at 4.82 Å and 2/3 at 6.58 Å", "energy_meV_per_magnetic_atom": -2.4}, {"order": "spins opposed in half of the Mn–Mn pairs at 4.82 Å and none at 6.58 Å", "energy_meV_per_magnetic_atom": -2.4}, {"order": "parallel spins", "energy_meV_per_magnetic_atom": 0}]}, "structure": {"cell": {"a": 6.584, "c": 9.639}, "sites": [["Ba", "2a", 0, 0, 0], ["Mn", "2c", "1/3", "2/3", 0], ["Si", "6k", 0.4529, 0.0383, 0.25], ["O", "6k", 0.4067, 0.263, 0.25], ["O", "12l", 0.1009, 0.4266, 0.1103]], "relaxed_in": "r²SCAN+U (U = 1.7 eV on Mn)", "starting_structure": "a guess, made by putting other elements into another crystal's structure, and relaxing or resizing it with learned potentials"}, "ground_state": {"method": "r²SCAN+U", "program": "dft", "energy_above_hull_meV_per_atom": 0}, "notes_on_the_results": {"notes": ["By their coarse meshes of k-points, the list's energies can be several meV off.", "Spins are opposed in all of the Mn–Mn pairs at 4.82 Å and in 2/3 at 6.58 Å. The spins form alternating (102) layers, 3.7 Å apart.", "This is the lowest state found from seven collinear starts. The list's distances and energies, per Mn, are from rougher runs with fewer k-points, on the structure relaxed from parallel spins. With the full k-points, and relaxed only where that promised a gain, this state lies 5.3 meV per Mn below parallel spins. Relaxing this order promised next to no gain, so its structure is the one to which the parallel start relaxed. The list leaves out further states, from +0.5 up."]}}